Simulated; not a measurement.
{"formula": "Ag2CdSnSe4", "space_group": "I-42m", "property": "shifts of the vibrations at Γ with pressure", "method": {"name": "harmonic modes at Γ, from force constants by displacements in r²SCAN+rVV10, in cells with 1% less and more volume, with the shape and atoms relaxed", "program": "The DFT code, with our own scripts for the modes and their slopes", "known_error": "In our tests on 14 insulators without moments, half of 62 measured slopes, all under 10 cm⁻¹ per GPa, were met within 0.4, and nine in ten within 1.1."}, "notes": ["A Grüneisen parameter is −d ln ν/d ln V, and a slope is that times the frequency over the bulk modulus, both at zero pressure and 0 K.", "Under 50 cm⁻¹ neither a Grüneisen parameter nor a slope counts as a value, since a small error in the forces can change them much.", "In our tests, two codes' Grüneisen parameters differed by up to 0.15 for lines above 170 cm⁻¹, and mostly by up to 0.4 for those from 90 to 150, and none under 90 was compared. For a line near 90 cm⁻¹ that pressure softens fast, they were −5.9 and −4.4.", "Polar modes are taken at their transverse frequencies.", "Wavevectors q are in the reciprocal axes of the conventional cell.", "The values leave out spin–orbit coupling.", "The remaining notes are on the crystal's structure and ground state.", "The ground state's two gaps alone don't show whether spin–orbit coupling has inverted the bands.", "r²SCAN+rVV10 puts Cu's and Ag's filled d levels too high, so such a compound's gap is typically 0.6 to 1.1 eV too narrow, and can close."], "caution": "Some of these results are doubtful; see the notes after them.", "values": {"highest_mode_slope_cm-1_per_GPa": 5.5, "highest_mode_gruneisen_parameter": 1.26, "least_gruneisen_parameter_of_modes_from_50_cm-1": -1.2, "modes": [{"frequency_cm-1": 22, "symmetry": "E", "allowed_in": "Raman and infrared", "gruneisen_parameter": null, "slope_cm-1_per_GPa": null, "kinetic_energy_and_motion": "Ag 39%, Se 28%, Cd 26%"}, {"frequency_cm-1": 28, "symmetry": "B1", "allowed_in": "Raman", "gruneisen_parameter": null, "slope_cm-1_per_GPa": null, "kinetic_energy_and_motion": "Ag 76%, Se 24%"}, {"frequency_cm-1": 52, "symmetry": "E", "allowed_in": "Raman and infrared", "gruneisen_parameter": -0.8, "slope_cm-1_per_GPa": -0.8, "kinetic_energy_and_motion": "Ag 60%, Se 21%, Sn 15%"}, {"frequency_cm-1": 55, "symmetry": "B2", "allowed_in": "Raman and infrared", "gruneisen_parameter": -1.2, "slope_cm-1_per_GPa": -1.3, "kinetic_energy_and_motion": "Cd 48%, Sn 26%, Se 26%"}, {"frequency_cm-1": 115, "symmetry": "B2", "allowed_in": "Raman and infrared", "gruneisen_parameter": 2.3, "slope_cm-1_per_GPa": 5.0, "kinetic_energy_and_motion": "Ag 71%; stretches Ag–Se"}, {"frequency_cm-1": 117, "symmetry": "E", "allowed_in": "Raman and infrared", "gruneisen_parameter": 1.7, "slope_cm-1_per_GPa": 3.7, "kinetic_energy_and_motion": "Ag 37%, Cd 33%, Sn 16%"}, {"frequency_cm-1": 148, "symmetry": "E", "allowed_in": "Raman and infrared", "gruneisen_parameter": 2.2, "slope_cm-1_per_GPa": 6.0, "kinetic_energy_and_motion": "Se 66%, Ag 29%; stretches Ag–Se"}, {"frequency_cm-1": 149, "symmetry": "A2", "allowed_in": "neither Raman nor infrared", "gruneisen_parameter": 1.9, "slope_cm-1_per_GPa": 5.2, "kinetic_energy_and_motion": "Se 100%; stretches Ag–Se"}, {"frequency_cm-1": 165, "symmetry": "A1", "allowed_in": "Raman", "gruneisen_parameter": 1.5, "slope_cm-1_per_GPa": 4.5, "kinetic_energy_and_motion": "Se 100%"}, {"frequency_cm-1": 170, "symmetry": "E", "allowed_in": "Raman and infrared", "gruneisen_parameter": 2.16, "slope_cm-1_per_GPa": 6.8, "kinetic_energy_and_motion": "Se 71%, Cd 23%"}, {"frequency_cm-1": 180, "symmetry": "B2", "allowed_in": "Raman and infrared", "gruneisen_parameter": 1.69, "slope_cm-1_per_GPa": 5.7, "kinetic_energy_and_motion": "Se 65%, Cd 32%"}, {"frequency_cm-1": 181, "symmetry": "B1", "allowed_in": "Raman", "gruneisen_parameter": 2.04, "slope_cm-1_per_GPa": 6.9, "kinetic_energy_and_motion": "Se 76%, Ag 24%; stretches Ag–Se"}, {"frequency_cm-1": 189, "symmetry": "A1", "allowed_in": "Raman", "gruneisen_parameter": 1.24, "slope_cm-1_per_GPa": 4.4, "kinetic_energy_and_motion": "Se 100%; stretches Sn–Se"}, {"frequency_cm-1": 219, "symmetry": "E", "allowed_in": "Raman and infrared", "gruneisen_parameter": 1.32, "slope_cm-1_per_GPa": 5.4, "kinetic_energy_and_motion": "Se 58%, Sn 41%; stretches Sn–Se"}, {"frequency_cm-1": 231, "symmetry": "B2", "allowed_in": "Raman and infrared", "gruneisen_parameter": 1.26, "slope_cm-1_per_GPa": 5.5, "kinetic_energy_and_motion": "Se 53%, Sn 46%; stretches Sn–Se"}], "bulk_modulus_GPa": 53, "percent_change_of_axes_for_1_percent_of_volume": {"a": 0.35, "c": 0.3}}, "structure": {"cell": {"a": 5.971, "c": 12.358}, "sites": [["Ag", "4d", 0, 0.5, 0.25], ["Cd", "2a", 0, 0, 0], ["Sn", "2b", 0, 0, 0.5], ["Se", "8i", 0.2422, 0.2422, 0.376]], "relaxed_in": "r²SCAN+rVV10", "starting_structure": "a calculated one from the Open Quantum Materials Database"}, "ground_state": {"method": "r²SCAN+rVV10", "program": "dft", "energy_above_hull_meV_per_atom": 14, "magnetic_order": "none"}, "notes_on_the_results": {"notes": ["Its harmonic spectrum, by frozen waves, has a mode of 13i cm⁻¹ at the zone-boundary point q = (0, 0, 1), so the crystal may distort at 0 K, and all of this is for the undistorted structure.", "The remaining notes are on the crystal's structure and ground state.", "Learned potentials relaxed some other structures of this formula and put them higher, and DFT didn't calculate them, so one may still be lower."]}, "run_times": {"this_property": ["r²SCAN+rVV10 relaxation in a fixed cell, 5 runs (8 atoms, 200 k-points): from 8 s (1 step) to 13 s (3 steps) on 16 vCPUs (AMD EPYC), summing to 53 s.", "r²SCAN+rVV10 finite-difference Γ-point phonons with their ground state, 4 runs (8 atoms): from 91 s (200 k-points) to 4.9 min (800 k-points) on 16 vCPUs (AMD EPYC), summing to 15 min.", "Together these used 4.1 vCPU-hours."]}}